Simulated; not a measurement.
{"material": "amorphous SiO₂/largely crystalline HfO₂ with an oxide layer of 50% Ho and 50% Tl", "family": "dipole layers between amorphous silica and largely crystalline hafnia", "design": {"dopant": "Ho", "codopant": "Tl", "share": 50}, "added_cations_1e14_per_cm2": {"Ho": 3.63, "Tl": 3.63}, "method": "Learned potentials made this structure. NEP89 quenched the two films, and PET-MAD relaxed them, and then, with every mass set to 25 u, melted the middle of the stack at 5000 K, held it at 3200 K for 4.5 ps, cooled it to 1400 K in 9 ps and then to 100 K, and relaxed it. r²SCAN in our DFT code at 500 eV (PAW, Γ point, dipole correction) then relaxed it for up to 12 steps, towards 0.12 eV/Å. Atoms tagged 0 stayed where the potentials put them, and those tagged 2 moved as one body. The undoped stacks' and crystalline oxides' values were calculated beforehand in our DFT code, with the same PAW files. A threshold shift is the vacuum step of a blank, which is the same stack with a layer of HfO₂, less this stack's. The learned potential is poor for open 4f shells, so it melted Y in place of Ho, and only the DFT relaxation tells the two apart. There Ho is trivalent, with its 4f electrons held in the core, so their levels are left out of the gap.", "check_against_measurements": "This method missed its check: for six elements, differences between mean shifts were 0.32 V off, where 0.25 was allowed and predicting no change gives 0.44. That supports a large change's direction, and not its size. The other quantities are unchecked. No measured shift was compared for Ho. No measured shift was compared for Tl.", "limits": "There is no silicon channel, gate metal or fixed charge, and the layer was put at the interface by hand. The potentials have no explicit long-range electrostatics. PET-MAD's energies favour large dipoles more than r²SCAN's do, so it probably exaggerates differences between layers. The slab's free faces can set its gap. The melt's height is fixed by an assumed volume for each oxide, which the added thickness mostly repeats.", "note": "This is one small glass. Its step scatters from glass to glass by 0.6 to 1.2 V, depending on the layer, so only the mean of many is a prediction. A state's shares are as our DFT code divides it among the atoms, and another division would give other shares.", "caution": "Some of these results are doubtful; see the notes after them.", "zero_of_the_shifts": "The blank only adds HfO₂ to HfO₂, which should shift nothing, yet its vacuum step lies 0.26 ± 0.05 V from that of the stack with no layer, for an unknown cause. So the zero of these shifts is unsure by about that much, and those from the blank were mostly more negative than the measured ones.", "threshold_shift_of_all_cells_V": {"mean": -0.807, "standard_error": 0.076, "cells": 126, "mean_from_the_stack_with_no_layer": -0.536}, "r2SCAN": {"vacuum_step_hafnia_less_silica_eV": -0.906, "slab_gap_eV": 4.233, "highest_filled_state_shares": {"O": 0.61, "Si": 0.0, "Hf": 0.04, "Tl": 0.31, "Ho": 0.03}, "lowest_empty_state_shares": {"O": 0.43, "Si": 0.0, "Hf": 0.53, "Tl": 0.03, "Ho": 0.01}, "threshold_shift_V": -0.683, "largest_force_left_eV_per_angstrom": 0.102, "dopants": {"Ho": {"effective_coordination_number": 4.82, "oxygen_bond_angstrom": 2.209, "share_of_its_oxygens_on_Si": 0.83, "share_of_its_oxygens_on_Hf": 0.28}, "Tl": {"effective_coordination_number": 4.61, "oxygen_bond_angstrom": 2.74, "share_of_its_oxygens_on_Si": 0.71, "share_of_its_oxygens_on_Hf": 0.43}}, "Si_O_Si_bridges": 39, "oxygens_on_one_Si": 18, "O_O_bonds": 0}, "structure_from_the_learned_potentials": {"cell_angstrom": [10.5, 10.5, 29.0], "elements": "O Si O O Si O O O O O O O Si Si O O Si Si O O Si O O O O O O Si Si O Si Si O Si Si Si O Si O O O Si Si O O O O O Si Si O O Si Si O O O O O O Si O O O O Si O O O O Si O O O O Hf O O Hf O O O O O O O Hf O O O O O O Hf O O O O Hf O O O Hf Hf O O Hf Hf O O O O O O O O Hf O Hf O Hf Hf O Hf O Hf O Hf O Hf Hf O Hf O O Hf O Hf Hf O O Hf O Hf Tl Ho O O O Ho O O Ho Tl O Ho Tl O Tl O", "tags": "1110101000100111000001001001111110110001010111110001001000010100101100101222221122111122212121221122121111222111111212221222212121112121222112111111111111111111", "positions_angstrom": [[0.03, 7.264, 16.974], [1.46, 10.047, 14.399], [9.322, 3.897, 12.198], [10.174, 3.996, 5.118], [7.798, 0.235, 11.015], [6.128, 1.006, 5.596], [5.596, 1.656, 10.007], [4.032, 7.667, 8.219], [0.287, 7.834, 7.434], [8.171, 8.088, 7.783], [2.286, 9.233, 13.184], [9.475, 1.37, 5.509], [5.433, 10.312, 6.49], [2.071, 8.071, 12.066], [9.834, 8.374, 9.743], [9.265, 10.097, 11.488], [9.619, 8.668, 8.184], [2.504, 10.096, 6.752], [2.319, 4.42, 5.496], [2.261, 8.677, 5.95], [0.765, 8.012, 5.889], [6.89, 6.964, 9.838], [1.303, 0.606, 6.379], [10.314, 9.224, 5.278], [8.325, 7.674, 11.87], [5.412, 8.695, 6.172], [7.575, 3.194, 5.42], [0.715, 8.68, 17.244], [4.226, 1.079, 10.693], [4.275, 5.4, 10.775], [6.849, 7.88, 11.156], [0.186, 3.069, 15.724], [10.414, 4.068, 9.67], [4.936, 7.294, 6.915], [4.422, 6.242, 12.117], [0.131, 3.672, 11.301], [6.409, 2.52, 7.722], [6.594, 1.3, 8.783], [6.242, 6.45, 7.362], [0.554, 2.112, 11.688], [8.523, 5.543, 8.342], [9.641, 8.506, 11.337], [10.264, 0.127, 6.163], [7.981, 0.977, 9.563], [1.542, 4.4, 11.653], [1.382, 9.331, 15.867], [5.532, 7.483, 11.978], [3.084, 2.209, 10.397], [9.132, 2.937, 5.826], [0.816, 5.0, 5.75], [6.099, 10.469, 7.973], [2.494, 8.173, 10.47], [6.217, 2.586, 6.097], [9.75, 4.507, 8.216], [0.436, 7.881, 12.053], [9.269, 3.171, 7.43], [0.504, 5.069, 7.348], [4.152, 6.164, 6.038], [0.719, 6.55, 5.186], [4.189, 10.009, 10.158], [3.755, 4.588, 6.269], [2.986, 6.863, 12.604], [2.544, 9.824, 8.344], [3.454, 4.271, 7.833], [1.352, 3.323, 14.658], [7.463, 6.754, 8.355], [4.992, 5.349, 13.31], [7.474, 1.233, 12.208], [3.888, 0.28, 6.349], [4.923, 3.544, 5.77], [3.401, 8.856, 9.296], [9.679, 10.195, 7.626], [1.726, 0.46, 19.187], [2.756, 2.405, 21.862], [0.03, 2.397, 22.057], [4.16, 7.647, 22.352], [2.788, 0.648, 23.813], [8.04, 0.649, 23.814], [7.717, 2.86, 16.206], [7.262, 9.33, 17.823], [0.024, 5.894, 22.061], [8.034, 4.148, 23.828], [6.21, 1.878, 18.806], [7.865, 6.25, 18.091], [8.954, 4.372, 20.036], [5.567, 6.676, 16.095], [9.407, 4.144, 22.352], [2.784, 4.146, 23.823], [0.349, 0.642, 23.872], [4.218, 0.71, 16.499], [2.747, 5.891, 21.865], [5.368, 5.868, 18.818], [7.997, 5.892, 21.867], [7.251, 5.906, 19.967], [8.007, 2.408, 21.867], [0.03, 9.392, 22.053], [6.756, 7.886, 19.874], [4.729, 9.148, 18.135], [1.498, 2.396, 23.445], [8.036, 7.645, 23.818], [3.794, 7.679, 20.297], [5.595, 7.652, 23.882], [5.85, 0.359, 17.529], [0.008, 1.2, 18.474], [9.379, 2.328, 15.079], [0.745, 2.818, 19.416], [4.16, 4.148, 22.352], [6.748, 2.4, 23.449], [5.276, 9.396, 22.06], [9.998, 4.326, 16.464], [9.013, 0.679, 20.05], [9.368, 7.524, 20.144], [10.499, 10.374, 13.9], [0.907, 1.978, 16.75], [6.071, 3.869, 16.937], [0.345, 7.645, 23.877], [5.099, 3.857, 18.722], [5.6, 0.648, 23.875], [9.412, 7.643, 22.349], [5.593, 4.148, 23.881], [8.383, 9.108, 19.564], [4.166, 0.65, 22.348], [2.784, 7.645, 23.82], [6.744, 5.897, 23.452], [5.281, 2.4, 22.059], [7.918, 2.592, 19.782], [5.273, 5.9, 22.066], [3.213, 9.388, 19.534], [2.754, 9.395, 21.864], [6.001, 7.551, 17.827], [2.984, 2.143, 16.064], [6.491, 4.001, 20.163], [1.496, 9.392, 23.444], [3.401, 2.883, 17.966], [8.006, 9.395, 21.865], [2.601, 2.257, 19.793], [0.342, 4.144, 23.878], [9.417, 0.644, 22.347], [6.746, 9.397, 23.446], [4.004, 0.7, 20.219], [6.875, 1.147, 15.999], [1.492, 5.892, 23.449], [8.77, 2.366, 17.949], [5.474, 4.887, 15.177], [5.085, 10.073, 13.954], [9.931, 5.653, 18.182], [1.922, 8.483, 18.31], [4.034, 3.411, 15.01], [2.4, 0.899, 14.467], [9.468, 1.503, 13.064], [3.77, 3.962, 20.248], [4.253, 1.162, 12.304], [2.794, 4.283, 9.759], [2.248, 6.056, 19.578], [6.799, 9.47, 10.842], [2.526, 2.554, 12.793], [6.766, 3.778, 11.694], [7.234, 4.136, 14.669], [9.368, 5.765, 14.066], [10.078, 9.686, 17.986]]}, "structure_after_r2SCAN": {"cell_angstrom": [10.5, 10.5, 29.0], "elements": "O Si O O Si O O O O O O O Si Si O O Si Si O O Si O O O O O O Si Si O Si Si O Si Si Si O Si O O O Si Si O O O O O Si Si O O Si Si O O O O O O Si O O O O Si O O O O Si O O O O Hf O O Hf O O O O O O O Hf O O O O O O Hf O O O O Hf O O O Hf Hf O O Hf Hf O O O O O O O O Hf O Hf O Hf Hf O Hf O Hf O Hf O Hf Hf O Hf O O Hf O Hf Hf O O Hf O Hf Tl Ho O O O Ho O O Ho Tl O Ho Tl O Tl O", "tags": "1110101000100111000001001001111110110001010111110001001000010100101100101222221122111122212121221122121111222111111212221222212121112121222112111111111111111111", "positions_angstrom": [[0.146, 7.073, 16.843], [1.51, 9.937, 14.343], [9.457, 3.806, 12.238], [10.174, 3.996, 5.118], [7.855, 0.213, 10.987], [6.128, 1.006, 5.596], [5.64, 1.63, 10.035], [4.032, 7.667, 8.219], [0.287, 7.834, 7.434], [8.171, 8.088, 7.783], [2.368, 9.12, 13.164], [9.475, 1.37, 5.509], [5.433, 10.312, 6.49], [2.126, 7.983, 12.037], [9.852, 8.321, 9.729], [9.33, 10.065, 11.428], [9.619, 8.668, 8.184], [2.504, 10.096, 6.752], [2.319, 4.42, 5.496], [2.261, 8.677, 5.95], [0.765, 8.012, 5.889], [6.909, 6.973, 9.841], [1.303, 0.606, 6.379], [10.314, 9.224, 5.278], [8.375, 7.65, 11.88], [5.412, 8.695, 6.172], [7.575, 3.194, 5.42], [0.834, 8.479, 17.162], [4.273, 1.048, 10.712], [4.42, 5.39, 10.71], [6.897, 7.861, 11.175], [0.311, 2.96, 15.667], [10.382, 4.038, 9.671], [4.936, 7.294, 6.915], [4.505, 6.177, 12.091], [0.22, 3.609, 11.272], [6.409, 2.52, 7.722], [6.594, 1.3, 8.783], [6.242, 6.45, 7.362], [0.684, 2.058, 11.664], [8.523, 5.543, 8.342], [9.692, 8.462, 11.325], [10.264, 0.127, 6.163], [7.997, 0.955, 9.53], [1.623, 4.362, 11.598], [1.465, 9.222, 15.818], [5.6, 7.435, 12.017], [3.168, 2.204, 10.41], [9.132, 2.937, 5.826], [0.816, 5.0, 5.75], [6.099, 10.469, 7.973], [2.526, 8.15, 10.451], [6.217, 2.586, 6.097], [9.75, 4.507, 8.216], [0.489, 7.81, 12.016], [9.269, 3.171, 7.43], [0.504, 5.069, 7.348], [4.152, 6.164, 6.038], [0.719, 6.55, 5.186], [4.215, 9.993, 10.149], [3.755, 4.588, 6.269], [3.045, 6.763, 12.54], [2.544, 9.824, 8.344], [3.454, 4.271, 7.833], [1.472, 3.309, 14.628], [7.463, 6.754, 8.355], [5.031, 5.222, 13.257], [7.588, 1.223, 12.183], [3.888, 0.28, 6.349], [4.923, 3.544, 5.77], [3.413, 8.854, 9.284], [9.679, 10.195, 7.626], [1.946, 0.265, 18.9], [2.886, 2.185, 21.761], [0.16, 2.176, 21.956], [4.29, 7.426, 22.251], [2.918, 0.428, 23.712], [8.17, 0.428, 23.712], [7.875, 2.708, 16.111], [7.403, 9.127, 17.732], [0.154, 5.673, 21.96], [8.164, 3.927, 23.726], [6.358, 1.653, 18.707], [7.994, 6.059, 17.984], [9.1, 4.17, 19.923], [5.697, 6.461, 16.021], [9.537, 3.923, 22.251], [2.914, 3.925, 23.721], [0.479, 0.422, 23.77], [4.39, 0.539, 16.35], [2.877, 5.671, 21.764], [5.508, 5.656, 18.724], [8.127, 5.671, 21.766], [7.387, 5.698, 19.873], [8.137, 2.187, 21.765], [0.161, 9.171, 21.952], [6.896, 7.674, 19.775], [4.865, 8.972, 18.005], [1.628, 2.176, 23.343], [8.167, 7.424, 23.716], [3.945, 7.467, 20.174], [5.725, 7.431, 23.781], [6.021, 0.172, 17.399], [0.156, 0.988, 18.368], [9.538, 2.195, 14.989], [0.869, 2.534, 19.398], [4.29, 3.927, 22.25], [6.879, 2.179, 23.348], [5.406, 9.176, 21.959], [10.054, 4.168, 16.432], [9.166, 0.466, 19.954], [9.5, 7.283, 20.014], [10.541, 10.201, 13.824], [1.033, 1.866, 16.678], [6.2, 3.664, 16.832], [0.475, 7.424, 23.776], [5.252, 3.647, 18.632], [5.73, 0.427, 23.773], [9.542, 7.422, 22.248], [5.723, 3.927, 23.78], [8.528, 8.897, 19.463], [4.296, 0.429, 22.247], [2.915, 7.424, 23.718], [6.874, 5.676, 23.351], [5.411, 2.18, 21.958], [8.075, 2.382, 19.682], [5.403, 5.679, 21.965], [3.366, 9.174, 19.4], [2.884, 9.175, 21.763], [6.126, 7.351, 17.74], [3.125, 1.964, 15.999], [6.646, 3.783, 20.053], [1.627, 9.172, 23.343], [3.542, 2.695, 17.876], [8.136, 9.174, 21.764], [2.752, 2.027, 19.692], [0.473, 3.923, 23.777], [9.547, 0.424, 22.246], [6.877, 9.176, 23.345], [4.133, 0.476, 20.129], [7.063, 0.977, 15.9], [1.623, 5.671, 23.347], [8.914, 2.151, 17.846], [5.595, 4.691, 15.085], [5.251, 10.01, 13.874], [10.047, 5.518, 18.133], [2.045, 8.238, 18.217], [4.147, 3.205, 14.886], [2.398, 0.821, 14.398], [9.606, 1.403, 12.993], [3.921, 3.738, 20.151], [4.299, 1.119, 12.321], [2.931, 4.256, 9.788], [2.457, 5.826, 19.438], [6.839, 9.453, 10.864], [2.637, 2.561, 12.81], [6.989, 3.786, 11.658], [7.35, 3.974, 14.558], [9.57, 5.737, 14.129], [10.201, 9.453, 17.945]]}, "notes_on_the_results": {"known_limit": "Where our DFT code holds a lanthanide's 4f shell in the core, it uses pslibrary's PAW files with an added f projector. That projector was set by agreement with VASP, so a repeat in VASP isn't wholly independent. "}, "run_times": ["melt and quench of 2 cells with the learned potential PET-MAD, 64 runs (160 atoms): 2,707 to 10,926 s each on 4 vCPUs (AMD EPYC, Intel Xeon).", "r²SCAN relaxation in our DFT code, 126 runs (160 atoms): 123 to 1,698 s each on 16 vCPUs (AMD EPYC, Intel Xeon).", "HSE06 single point in our DFT code, 4 runs (160 atoms): 469 to 783 s each on 16 vCPUs (AMD EPYC, Intel Xeon)."]}